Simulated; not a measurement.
{"formula": "Mg2Ga2Se2S3", "space_group": "P-3m1", "property": "dielectric response", "method": {"name": "r²SCAN perturbation theory for the field, and r²SCAN+rVV10 finite displacements for the vibrations, at 0 K", "program": "dft", "known_error": "In our tests against measurements, in r²SCAN, electronic permittivities of main-group and closed-shell compounds were typically 4% too high (65 crystals), and static ones under 20 were 4% off (85, mostly measured at room temperature)."}, "notes": ["The indices and the reflectance, at normal incidence, hold well below the gap and above the vibrations, and the polarisability is by Clausius and Mossotti's relation. A single permittivity is a mean over directions, and the single index and the reflectance follow from the mean electronic permittivity. The principal indices are listed lowest first, and the birefringence is their spread.", "Tensors have x along a and y in the plane of a and b, and a Born tensor is that of the atom at its site's listed position, with a row for each direction of the field. An element's sites are numbered in the structure's order.", "The listed frequencies are harmonic, at Γ and transverse, with each degenerate set given once. Stability away from Γ wasn't calculated.", "The remaining notes are on the crystal's structure and ground state.", "The gap in r²SCAN+rVV10 is typically 20 to 30% too narrow, by our tests."], "structure": {"cell": {"a": 3.777, "c": 15.534}, "sites": [["Mg", "2d", "1/3", "2/3", 0.0964], ["Ga", "2d", "1/3", "2/3", 0.6789], ["Se", "2d", "1/3", "2/3", 0.3934], ["S", "1a", 0, 0, 0], ["S", "2d", "1/3", "2/3", 0.8193]], "relaxed_in": "r²SCAN+rVV10", "starting_structure": "a calculated one, made by putting other elements into a structure from the Materials Project or the Crystallography Open Database and relaxing it with the learned potential PET-OMat"}, "values": {"static_permittivity": 10.2, "electronic_permittivity": 5.6, "ionic_permittivity": 4.55, "refractive_index": 2.37, "principal_refractive_indices": [2.306, 2.395, 2.395], "birefringence": 0.089, "reflectance_below_the_gap": 0.165, "electronic_polarisability_Å3_per_formula_unit": 27.7, "static_permittivity_tensor": [[11.5, 0, 0], [0, 11.5, 0], [0, 0, 7.49]], "electronic_permittivity_tensor": [[5.74, 0, 0], [0, 5.74, 0], [0, 0, 5.32]], "born_charges_e": [{"site": "Mg", "mean": 2.28, "tensor": [[2.33, 0, 0], [0, 2.33, 0], [0, 0, 2.2]]}, {"site": "Ga", "mean": 2.48, "tensor": [[2.73, 0, 0], [0, 2.73, 0], [0, 0, 1.96]]}, {"site": "Se", "mean": -1.78, "tensor": [[-2.28, 0, 0], [0, -2.28, 0], [0, 0, -0.78]]}, {"site": "S1", "mean": -2.43, "tensor": [[-2.48, 0, 0], [0, -2.48, 0], [0, 0, -2.32]]}, {"site": "S2", "mean": -1.77, "tensor": [[-1.54, 0, 0], [0, -1.54, 0], [0, 0, -2.22]]}], "infrared_active_frequencies_cm-1": [56, 158, 167, 207, 249, 263, 329, 435], "permittivity_that_each_adds": [0.23, 0.53, 0.03, 1.28, 0.08, 1.79, 0.46, 0.16], "other_optical_frequencies_cm-1": [34, 76, 99, 207, 226, 265, 332, 462], "highest_polar_longitudinal_frequency_cm-1": 462}, "ground_state": {"method": "r²SCAN+rVV10", "program": "dft", "energy_above_hull_meV_per_atom": 2, "magnetic_order": "none"}, "notes_on_the_results": {"notes": ["Of the 4.55 that the ions add to the mean permittivity, 1.79 comes from the vibration at 263 cm⁻¹ (kinetic energy 60% Mg and 39% S), 1.28 from that at 207 cm⁻¹ (52% Ga and 48% Se) and 0.53 from that at 158 cm⁻¹ (98% S). The lowest vibration that adds 0.1 or more is at 56 cm⁻¹ (41% S, 26% Mg, 17% Se and 16% Ga), and adds 0.23. The polar vibrations' mean frequency, weighted by what each adds and taken over inverse squares, is 171 cm⁻¹.", "The lowest optical vibration's kinetic energy is 50% Se and 47% Ga, and the highest one's 69% S and 23% Ga.", "The structure's symmetry forbids piezoelectricity."]}, "run_times": {"this_property": ["r²SCAN+rVV10 finite-difference Γ-point phonons with their ground state (9 atoms, 98 k-points): 24 s on 16 vCPUs (Intel Xeon).", "r²SCAN DFPT permittivity and Born charges with their ground state (9 atoms, 98 k-points, 363-point k-mesh for the density and further k-points of its own for the field's response): 1.9 min on 4 vCPUs (Intel Xeon 6975P-C).", "Together these used 14 vCPU-minutes."]}}